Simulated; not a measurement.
{"formula": "TiRhSi", "space_group": "Pnma", "property": "electric field gradients and quadrupole couplings", "method": {"name": "r²SCAN", "program": "dft", "known_error": "In our tests on 74 crystals, 83 quadrupole couplings of various elements lay typically 10% from the measured ones, and within 25% four times in five, though small ones can be far off."}, "notes": ["The gradients are for atoms at rest. Vzz is the tensor's principal value of largest size. A coupling is the size of eQVzz/h, for the isotope's tabulated quadrupole moment Q (Stone, IAEA, INDC(NDS)-0833, 2021)."], "caution": "Some of these results are doubtful; see the notes after them.", "structure": {"cell": {"a": 6.258, "b": 3.804, "c": 7.222}, "sites": [["Ti", "4c", 0.0238, 0.25, 0.1839], ["Rh", "4c", 0.1515, 0.25, 0.5648], ["Si", "4c", 0.269, 0.25, 0.8797]], "relaxed_in": "r²SCAN", "starting_structure": "a calculated one from the Materials Project"}, "values": {"sites": {"Ti": {"Vzz_1e21_V_per_m2": -1.69, "asymmetry": 0.23, "Vzz_axis": "towards a neighbouring Rh", "isotope": "49Ti", "quadrupole_coupling_size_MHz": 10.1, "highest_NQR_line_MHz": 2.15}, "Rh": {"Vzz_1e21_V_per_m2": -2.38, "asymmetry": 0.68}, "Si": {"Vzz_1e21_V_per_m2": 1.06, "asymmetry": 0.13}}}, "ground_state": {"method": "r²SCAN", "program": "dft", "energy_above_hull_meV_per_atom": 0, "magnetic_order": "none"}, "notes_on_the_results": {"notes": ["At Rh and Si, a coarser mesh of k-points may change the gradient by up to a quarter, or by 0.04 × 10²¹ V/m² where it is small.", "The remaining notes are on the crystal's structure and ground state.", "Learned potentials relaxed some other structures of this formula and put them higher, and DFT didn't calculate them, so one may still be lower."]}, "run_times": {"this_property": ["r²SCAN single point with electric field gradients, 2 runs (12 atoms): 4 s (540 k-points) and 7 s (1,092 k-points) on 16 vCPUs (AMD EPYC)."]}}